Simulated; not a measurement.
{"formula": "Ti2NbC", "space_group": "C2/m", "property": "optical response and colour of a metal", "method": {"name": "r²SCAN", "program": "dft", "known_error": "In our tests on 21 metals, its reflectance near 633 nm missed the measured one by 4 percentage points in the median, but by 19 to 28 in copper, TiN and AuAl₂, and in an earlier test by 38 in VN."}, "notes": ["The spectrum is that of independent particles, without local fields or spin–orbit coupling. The free electrons' damping isn't calculated, but taken as 0.1 eV. The transitions between bands are smeared by 0.1 eV, and their lifetimes, which would smooth peaks and dips, are left out.", "A reflectance is a flat surface's at normal incidence, and the colour is that of its mirror reflection in daylight. They and ε are means over polarisations. The film is free-standing and has that mean ε, and the sunlight is AM1.5G. The sphere is far smaller than the wavelength, and a value for a range is a mean over photon energy.", "The lowest plasmon is taken as the first energy at which ε₁ rises through zero with an ε₂ under 2, or under 5 if that zero is sharp. The strongest peak of energy loss can lie far higher. Over 8 eV ε₁ often grazes zero, so the plasmon can be many eV wide, and another zero could have counted. Its energy hasn't been tested against measurement."], "structure": {"cell": {"a": 5.129, "b": 3.058, "c": 7.514, "beta": 104.07}, "sites": [["Ti", "4i", 0.3917, 0, 0.663], ["Nb", "2a", 0, 0, 0], ["C", "2c", 0, 0, 0.5]], "relaxed_in": "r²SCAN", "starting_structure": "a calculated one from the Alexandria database"}, "values": {"unscreened_plasma_energy_of_free_electrons_eV": 4.25, "least_unscreened_plasma_energy_over_polarisations_eV": 2.84, "polarisation_of_plasmon_and_onset": "in the direction in which the crystal conducts best", "lowest_plasmon_eV": 13.75, "interband_onset_eV": null, "reflectance_percent": {"450 nm": 51, "550 nm": 49, "633 nm": 52, "650 nm": 52}, "permittivity_at_633_nm": {"ε1": 2.2, "ε2": 20}, "interband_ε2": {"0.5 eV": 66, "0.75 eV": 38, "1 eV": 32, "1.25 eV": 30, "1.5 eV": 24, "2 eV": 20, "3 eV": 18, "5 eV": 10}, "colour_CIELAB": {"L*": 76, "a*": 1, "b*": -1, "C*": 2}, "sunlight_absorbed_by_an_opaque_piece_percent": 42, "daylight_through_a_10_nm_film_percent": 23, "width_of_hyperbolic_range_eV": 0.0, "absorption_of_a_small_sphere_in_water_um2_per_um3": {"400 to 700 nm": 13, "700 to 1350 nm": 5.6}, "mean_interband_ε2_from_800_to_2500_nm": 35}, "ground_state": {"method": "r²SCAN", "program": "dft", "energy_above_hull_meV_per_atom": 80, "magnetic_order": "none"}, "notes_on_the_results": {"notes": ["The free electrons' plasma energy is 4.25 eV (5.7 along b, 3.7 at 6° from a and 2.8 nearly perpendicular to the ab plane). The plasmon is given for light polarised in the direction in which the crystal conducts best. That polarisation's ε₁ first rises through zero at 1.69 eV, but with an ε₂ of 18 that is too damped to count as a plasmon. The lowest zero that is sharp, or has little loss, is the plasmon at 13.75 eV.", "For light polarised in the direction in which the crystal conducts best, the ε₂ of the transitions between bands is already over 1 at 0.3 eV, the lowest energy that is looked at, so no onset is given. A clear window, in which it stays under 1 just above the plasmon, is looked for only where the plasmon lies under 5 eV.", "At 633 nm, depending on the polarisation, the reflectance runs from 51 to 54%, a contrast of 3 points.", "The absorption of a small sphere of it in water has no strong, clear peak between 0.5 and 5 eV, but rises to 53 μm² per μm³ by 5 eV. The sphere's plasmon needs ε₁ near −3.5 and a small ε₂.", "From 0.32 eV to 1.75 eV, ε₁ is negative for one polarisation and positive for another, and that is the widest of several such stretches. But to count as hyperbolic it has to be larger in size than ε₂ in both, and no such range is 0.05 eV wide. Within that stretch it comes nearest at 0.90 eV, where ε is −30 + 27i along b and 15 + 50i nearly perpendicular to the ab plane."]}, "run_times": {"this_property": ["r²SCAN single point with independent-particle optics (4 atoms, 1,125 k-points, 34 empty bands): 12 min on 4 vCPUs (AMD EPYC)."]}}